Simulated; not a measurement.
{"formula": "Ba2PtCu3Sb4", "space_group": "P-4m2", "property": "orbital make-up of the electronic states", "method": {"name": "r²SCAN, with Löwdin's projections of the states", "program": "our DFT code", "known_error": "In our tests on 61 crystals, our DFT code and VASP agreed within 0.05 eV on a centre and 1 point on a share nine times in ten, but another choice of orbitals often changes a share by 10 to 60% of itself, and typically moves a centre by 0.1 eV, or by 0.3 for an early metal's d and 0.7 for a metal's p."}, "notes": ["Our DFT code projects the states on free atoms' orbitals, made orthogonal by Löwdin's method, and our own script averages over energy, so counts and shares are approximate.", "A shell's centre is the mean energy of the middle 80% of its filled states, over all its element's atoms, and its marks are the means around their 10% and 90% points. Its count includes its share of the bonds, so a formally empty shell has one too.", "Energies are from the Fermi level, and states are counted down to −12 eV, or −17 for Ba 5p, Sb 5s and Sb 5p. A shell may have gaps between its marks, so its centre is a mean and needn't be a level. Weight in a distant band can pull a mark far out, and the centre too.", "Densities of states are of both spins, and are converged to about 5%, except beside narrow peaks and in dips. Those at the Fermi level are averaged over about 0.1 eV, so beside a steep edge they take in its tail.", "The rest of the states lies in shells that aren't named, such as most elements' outer s, or in no orbital, as between the atoms. Most metals' empty p shells aren't projected on, so their neighbours' counts and shares take in part of that weight.", "The empty d shell of Ba is projected on for the shares, and not for the counts.", "The d shell of Ba is wide enough to take in part of the neighbours' states, so its weight at the Fermi level can be too high.", "These states are calculated without spin–orbit coupling, which would split Ba 5p, Pt 5d and Sb 5p."], "structure": {"cell": {"a": 4.74, "c": 10.61}, "sites": [["Ba", "2g", 0, 0.5, 0.2422], ["Pt", "1a", 0, 0, 0], ["Cu", "1b", 0.5, 0.5, 0], ["Cu", "2g", 0, 0.5, 0.624], ["Sb", "1c", 0.5, 0.5, 0.5], ["Sb", "1d", 0, 0, 0.5], ["Sb", "2g", 0, 0.5, 0.8759]], "relaxed_in": "r²SCAN", "starting_structure": "a calculated one from the Alexandria database"}, "values": {"filled_shells": {"Ba 5p": {"electrons_per_atom": 6.0, "centre_eV": -13.59, "lower_mark_eV": -13.8, "upper_mark_eV": -12.7}, "Pt 5d": {"electrons_per_atom": 9.2, "centre_eV": -3.16, "lower_mark_eV": -4.6, "upper_mark_eV": -1.3}, "Cu 3d": {"electrons_per_atom": 9.8, "centre_eV": -3.12, "lower_mark_eV": -4.0, "upper_mark_eV": -2.2}, "Sb 5s": {"electrons_per_atom": 1.8, "centre_eV": -9.57, "lower_mark_eV": -11.1, "upper_mark_eV": -4.2}, "Sb 5p": {"electrons_per_atom": 4.0, "centre_eV": -3.17, "lower_mark_eV": -5.9, "upper_mark_eV": -0.7}}, "states_at_the_fermi_level_per_eV_per_atom": 0.4, "mean_states_per_eV_per_atom_in_ranges_from_the_fermi_level": {"−1.5 to 0 eV": 0.49, "−0.3 to 0 eV": 0.35, "0 to 0.3 eV": 0.4, "0 to 1.5 eV": 0.26}, "shares_at_the_fermi_level_percent": {"Sb 5p": 50, "Ba 5d": 15, "Pt 5d": 12, "Cu 3d": 10, "Sb 5s": 4, "the rest": 9}, "states_at_the_fermi_level_per_eV_per_atom_of_its_element": {"Ba 5d": 0.29, "Pt 5d": 0.5, "Cu 3d": 0.13, "Sb 5s": 0.037, "Sb 5p": 0.5}}, "ground_state": {"method": "r²SCAN", "program": "our DFT code", "energy_above_hull_meV_per_atom": 63, "magnetic_order": "none"}, "notes_on_the_results": {"notes": ["Within 1.5 eV of the Fermi level the density of states, per eV and atom and averaged over about 0.1 eV, is highest (0.57) at the lower end of that range. Within 1.5 eV of the Fermi level it is lowest (0.16) at +1.30 eV."]}, "run_times": {"this_property": ["Our DFT code, r²SCAN single point with density of states, 2 runs (10 atoms, 256 k-points, 1,372-point k-mesh for the density of states): 39 to 46 s each on 16 vCPUs (AMD EPYC).", "Of these, the runs added for the analysis of the shells (methods run: r²SCAN) used 10 vCPU-minutes.", "Of these, the runs added for the analysis of the Fermi level (methods run: r²SCAN) used 12 vCPU-minutes.", "A calculation may also rest on runs that weren't added for it."]}}